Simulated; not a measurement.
{"formula": "BaMg9Au3", "space_group": "C2/m", "property": "Mössbauer parameters", "of": {"nucleus": "197Au"}, "method": {"name": "r²SCAN", "program": "dft", "known_error": "Those of linear gold(I) were 11 to 38% too small, and those of square-planar gold(III) up to 1.9 mm/s off, most of all where the measured one is near zero."}, "notes": ["Spin–orbit coupling is left out, which can move the gradients at and beside Au. In our tests it moved some heavy elements' by next to nothing, and Bi's in Bi₂Se₃ by over half.", "The line was fitted to shifts from −1.47 to +2.45 mm/s, so one outside that range may be further off."], "caution": "Some of these results are doubtful; see the notes after them.", "structure": {"cell": {"a": 5.645, "b": 14.567, "c": 7.373, "beta": 109.02}, "sites": [["Ba", "2a", 0, 0, 0], ["Mg", "2c", 0, 0, 0.5], ["Mg", "8j", 0.0905, 0.386, 0.2216], ["Mg", "8j", 0.1504, 0.1812, 0.3379], ["Au", "2d", 0, 0.5, 0.5], ["Au", "4e", 0.25, 0.25, 0]], "relaxed_in": "r²SCAN", "starting_structure": "a calculated one from the Alexandria database"}, "values": {"sites": {"Au1": {"isomer_shift_mm_per_s": null, "quadrupole_splitting_mm_per_s": -0.9, "Vzz_1e21_V_per_m2": -8.12, "asymmetry": 0.49, "Vzz_axis": "at 68° to its shortest bond (to Mg)"}, "Au2": {"isomer_shift_mm_per_s": null, "quadrupole_splitting_mm_per_s": -1.36, "Vzz_1e21_V_per_m2": -11.9, "asymmetry": 0.71, "Vzz_axis": "towards a neighbouring Au"}}}, "ground_state": {"method": "r²SCAN", "program": "dft", "energy_above_hull_meV_per_atom": 86, "magnetic_order": "none"}, "notes_on_the_results": {"notes": ["The parameters are for atoms at rest. Velocities are for the γ ray of 77.3 keV. The splitting has the sign of eQVzz, for the ground level's tabulated quadrupole moment Q of +547 mb (Stone, IAEA, INDC(NDS)-0833, 2021). A site's number counts its element's sites in the structure's order.", "At Au1 the isomer shift comes out as +4.42 mm/s.", "At Au1, a coarser mesh of k-points changes the quadrupole splitting by 0.05 mm/s.", "At Au2 the isomer shift comes out as +3.29 mm/s.", "By Löwdin's projections in the DFT code, Au1's d orbitals hold 9.81 electrons, and dxy + dx²−y² − (dxz + dyz)/2 − dz² is 0.00, with z along the axis of Vzz; Au2's d orbitals hold 9.79 electrons, and dxy + dx²−y² − (dxz + dyz)/2 − dz² is +0.03, with z along the axis of Vzz. These counts move charge from anions to cations, so they compare only between sites with like neighbours, and to about 0.03 electron. A positive imbalance makes Vzz more positive, but uneven p orbitals, which aren't counted, often outweigh it.", "The isomer shift is against a source in Pt, from the density at the nucleus by a straight line that is fitted to the measured shifts of 12 sites. It misses those by nearly a fifth of their range, so the shift isn't given as a value."]}, "run_times": {"this_property": ["r²SCAN single point with electric field gradients (13 atoms, 756 k-points): 68 s on 16 vCPUs (Intel Xeon).", "r²SCAN single point with electric field gradients on a coarser k-mesh as a check (13 atoms, 375 k-points): 55 s on 4 vCPUs (Intel Xeon).", "r²SCAN single point (13 atoms, 375 k-points): 40 s on 16 vCPUs (AMD EPYC).", "Together these used 32 vCPU-minutes."]}}